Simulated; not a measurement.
{"formula": "Cr2AsTe6", "space_group": "P-31m", "property": "magnetocrystalline anisotropy and orbital moments", "method": {"name": "r²SCAN with spin–orbit coupling, in the projected form, by second variation, summed by tetrahedra", "program": "dft", "known_error": "On 20 ferromagnetic metals in our tests, given their measured structures and orders, it had the measured easy direction for 16 and the anisotropy constant within a factor of two for 10, but another order can reverse its sign. r²SCAN has no unique form for spins that can tilt. On 60 random magnets with small cells, in the DFT code but with smearing, older PAW data and coarser k-meshes, the spin–orbit part in its multicollinear form, which we trust less, differed from the projected form's by a median of 21%, and had the other sign for 6. In the projected form, second variation came within 10% of self-consistent runs for 56 of the 58 of those that had both."}, "notes": ["The anisotropy is for 0 K, and includes the dipolar energy. We haven't tested the orbital moments against measurements.", "The remaining notes are on the crystal's structure and ground state.", "r²SCAN+rVV10 can give a metal moments that are too large, or that the real one lacks, and can choose the wrong order."], "structure": {"cell": {"a": 7.015, "c": 5.568}, "sites": [["Cr", "2c", "1/3", "2/3", 0], ["As", "1a", 0, 0, 0], ["Te", "6k", 0.3522, 0, 0.2651]], "relaxed_in": "r²SCAN+rVV10", "starting_structure": "a calculated one from the Alexandria database"}, "values": {"anisotropy_constant_MJ_per_m3": 2.36, "anisotropy_energy_meV_per_magnetic_atom": 1.7, "easy_axis": "c", "direction_is_clear_of_the_k_point_error": true, "orbital_moments_μB": {"spins along c": {"Cr": 0.013, "As": 0.001, "Te": 0.034}, "spins along [1 −1 0]": {"Cr": 0.003, "As": 0.004, "Te": 0.022}}}, "ground_state": {"method": "r²SCAN+rVV10", "program": "dft", "energy_above_hull_meV_per_atom": 32, "magnetic_order": "antiferromagnetic"}, "notes_on_the_results": {"notes": ["In the calculated order, spins are parallel out to 4.05 Å, and opposed in all of the Cr–Cr pairs at 5.57 Å and in all at 6.88 Å. The real crystal's pattern can be another.", "Spin–orbit coupling is added to the collinear state by second variation. In r²SCAN the spin moments within atomic spheres are Cr ±3.07, As ±0.12, Te ±0.15 μB.", "The easy axis is c. Spins at right angles to it, along [1 −1 0], cost 1.75 meV per magnetic atom more, so K = 2.36 MJ/m³, to within about 0.11 from the k-points and how they are summed.", "In meV per magnetic atom, the energy along [1 −1 0] less that along c is made of +1.62 from spin–orbit coupling in second variation with smearing, +0.16 from removing the smearing and −0.04 from the dipolar fields between the atoms (without a sample's shape). Half the change in each element's spin–orbit energy is Cr +0.03, As +0.03, Te +0.86. That splits what two elements cause together equally between them, and would add up to the first part if second order were exact. Here the shares add up to +0.93, which is far from it, so they are at best a rough guide to which element causes the anisotropy.", "Orbital moments are means over a site's atoms, projected on orthogonalised (Löwdin) atomic orbitals, in second variation, and positive where parallel to the atom's spin.", "The dipolar part is summed over the spin density of the run without spin–orbit coupling. It leaves out each atom's field on itself, taking an atom to be all the points that lie nearest to it.", "In its projected form, r²SCAN sees the spin density only along the direction that is being tested, so a tilt of the spins away from that direction has no exchange field.", "The finest k-mesh has 2,187 points. The directions' energies are summed on it by tetrahedra, which have no smearing but converge more slowly with the k-mesh. The density, the spin and orbital moments and the elements' shares have a Gaussian smearing of 0.1 eV. The PAW data and the cutoff, of 528 eV, are the defaults of the DFT code."]}, "run_times": {"this_property": ["r²SCAN single point (18 atoms, 81 k-points, spin-polarised): 32 s on 8 vCPUs (Intel Xeon).", "NumPy and SciPy, dipolar sum over the spin density: 11 s on 8 vCPUs (Intel Xeon).", "r²SCAN single point with force-theorem magnetic anisotropy, continued from the converged state, 2 runs (18 atoms, 81 k-points, spin-polarised): 4.7 min (648-point k-mesh for the non-self-consistent bands) and 8.8 min (2,187-point k-mesh for the non-self-consistent bands) on 8 vCPUs (Intel Xeon).", "Together these used 1.9 vCPU-hours."]}}